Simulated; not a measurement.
{"material": "amorphous La₀.₈Al₀.₂O₁.₂₉N₀.₁₄ on Si₃Ge", "family": "amorphous insulators on silicon, germanium and other cubic channels", "design": {"channel": "Si3Ge", "host": "La", "guest": "Al", "share": 0.2, "nitrogen": 0.1}, "what": "one periodic stack of amorphous La₀.₈Al₀.₂O₁.₂₉N₀.₁₄ and Si₃Ge(001), with two interfaces", "formula": "Al9La36Ge24N7O73Si64", "method": "A stack is periodic, with two abrupt interfaces on Si₃Ge(001), and has no native oxide, interlayer, hydrogen or fixed charge. The insulator has just enough extra anions to take the electrons of the faces' cut bonds. The channel is an unstrained, ordered cell of eight atoms, and not a random alloy. The insulator was melted and quenched between the faces by the learned potential PET-MAD, with every mass set to 25 u, under restraints that keep the channel whole, its back bonds free of anions, the anions apart and the film unpolarised. Then r²SCAN relaxed it for up to about eight steps at one k-point, with the channel's inner planes held, and lined up the two sides by the potentials at their atoms. The insulator's edges are medians over 6 cells of the glass alone, which PET-MAD quenched and r²SCAN relaxed. They are from PBE0 with 1/ε∞ of exact exchange, in one snapshot of PET-MAD's zero-point and 300 K vibrations. The channel's edges are HSE06's at r²SCAN's lattice, with the valence edge raised as spin–orbit coupling raises r²SCAN's. The code is our DFT code, but for the channel's lattice and spin–orbit shift and the glass's ε∞, which are VASP's.", "check_against_measurements": {"summary": "This method failed its check, against internal photoemission from one group on 12 channels and photoemission from seven groups on silicon. Between channels, a change in the insulator's conduction edge over the channel's valence edge was 0.68 eV off (root mean square), where 0.5 was allowed and predicting no change gives 0.70. A change of insulator was 0.69 eV off for electrons, against 0.64, and 0.87 for holes, against 0.92. Without silica, both were about twice as far off as predicting no change. Against internal photoemission, the conduction edges of insulators other than silica lay 0.5 eV too low on silicon, on average, and 0.5 eV too high on germanium. Barriers for holes were 0.7 eV too high on average, and Al₂O₃'s and HfO₂'s on silicon 0.9 to 2.3 eV too high. Nine of the alloy channels weren't compared, SiGe among them. The channel's gap, which the barrier for electrons subtracts, is unchecked, as are the density, the permittivity and the bonds.", "properties": {}}, "caveats": ["The potential feels no long-range field, and it sets where the ions near the interface end up, and so the interface's dipole. Melting eight pairs again in r²SCAN moved their mean barriers by up to 0.7 eV, and the standard errors leave that out.", "A stack has a gap if r²SCAN gives it over 0.3 eV at its one k-point. The others are averaged in, and the mean is unsound if they are the majority.", "By our own rule, a cell is partly crystallised if its cations' strongest Bragg peak is over half a perfect crystal's. Glassy ones have 0.15 to 0.4 of it, and some lie between.", "The hybrid's gaps of these glasses can miss those of real films by about 2 eV either way. Silica's is 9.9 eV against a measured 8.9 (Afanas'ev and Stesmans, 2000)."], "against_photoemission": "This very pair wasn't compared. In the check's AlLaO₃ on Si, the insulator's conduction edge over the channel's valence edge is within 0.1 eV of one group's measured value, and the barrier for holes is 0.36 eV above what follows from that group's gap of the insulator. Nitrogen moves the valence edge, and this design may miss by another amount.", "this_stack": {"electron_barrier_ev": 2.062, "hole_barrier_ev": 1.19, "r2scan_gap_at_one_k_point_ev": 0.523}, "mean_of_all_stacks": {"electron_barrier_ev": 1.719, "hole_barrier_ev": 1.539, "percent_with_a_gap": 80.0}, "partly_crystallised": false, "strongest_bragg_peak_of_the_cations": 0.375, "mean_atom_of_the_channel_faces": {"bonds_to_insulator_anions": 1.875, "bonds_to_insulator_cations": 0.062, "bonds_along_the_face": 0.0, "share_with_under_four_bonds": 0.188}, "largest_force_left_ev_angstrom": 0.16, "quench_ps": 13.8, "structure_from_learned_potential": {"lattice_angstrom": [[10.99, 0.0, 0.0], [0.0, 10.99, 0.0], [0.0, 0.0, 32.161]], "sites_fractional": [["Si", 0.9825, 0.9742, 0.4322], ["Si", 0.2687, 0.2633, 0.4254], ["Si", 0.0367, 0.5239, 0.4392], ["Si", 0.2502, 0.7388, 0.4327], ["Si", 0.5224, 0.0243, 0.4215], ["Si", 0.7397, 0.2259, 0.4292], ["Si", 0.48, 0.4727, 0.4289], ["Si", 0.7875, 0.7771, 0.4171], ["Ge", 0.1235, 0.38, 0.3879], ["Si", 0.3782, 0.1291, 0.3822], ["Ge", 0.1295, 0.8709, 0.3892], ["Si", 0.3793, 0.624, 0.3876], ["Ge", 0.6295, 0.3713, 0.3877], ["Si", 0.8862, 0.1244, 0.3879], ["Ge", 0.625, 0.871, 0.383], ["Si", 0.8914, 0.6163, 0.3889], ["Si", 0.0019, 0.252, 0.3435], ["Ge", 0.2487, 0.9994, 0.3426], ["Si", 0.0021, 0.751, 0.3434], ["Ge", 0.2518, 0.5027, 0.3425], ["Si", 0.5035, 0.253, 0.341], ["Ge", 0.7572, 0.0052, 0.3415], ["Si", 0.4974, 0.7448, 0.342], ["Ge", 0.7544, 0.502, 0.3441], ["Si", 0.1236, 0.1264, 0.299], ["Si", 0.3764, 0.3736, 0.299], ["Si", 0.1236, 0.6264, 0.299], ["Si", 0.3764, 0.8736, 0.299], ["Si", 0.6236, 0.1264, 0.299], ["Si", 0.8764, 0.3736, 0.299], ["Si", 0.6236, 0.6264, 0.299], ["Si", 0.8764, 0.8736, 0.299], ["Si", 0.9986, 0.0014, 0.2572], ["Si", 0.2514, 0.2486, 0.2572], ["Si", 0.9986, 0.5014, 0.2572], ["Si", 0.2514, 0.7486, 0.2572], ["Si", 0.4986, 0.0014, 0.2572], ["Si", 0.7514, 0.2486, 0.2572], ["Si", 0.4986, 0.5014, 0.2572], ["Si", 0.7514, 0.7486, 0.2572], ["Ge", 0.1236, 0.3736, 0.2145], ["Si", 0.3764, 0.1264, 0.2145], ["Ge", 0.1236, 0.8736, 0.2145], ["Si", 0.3764, 0.6264, 0.2145], ["Ge", 0.6236, 0.3736, 0.2145], ["Si", 0.8764, 0.1264, 0.2145], ["Ge", 0.6236, 0.8736, 0.2145], ["Si", 0.8764, 0.6264, 0.2145], ["Si", 0.9986, 0.2486, 0.1709], ["Ge", 0.2514, 0.0014, 0.1709], ["Si", 0.9986, 0.7486, 0.1709], ["Ge", 0.2514, 0.5014, 0.1709], ["Si", 0.4986, 0.2486, 0.1709], ["Ge", 0.7514, 0.0014, 0.1709], ["Si", 0.4986, 0.7486, 0.1709], ["Ge", 0.7514, 0.5014, 0.1709], ["Si", 0.1236, 0.1264, 0.1282], ["Si", 0.3764, 0.3736, 0.1282], ["Si", 0.1236, 0.6264, 0.1282], ["Si", 0.3764, 0.8736, 0.1282], ["Si", 0.6236, 0.1264, 0.1282], ["Si", 0.8764, 0.3736, 0.1282], ["Si", 0.6236, 0.6264, 0.1282], ["Si", 0.8764, 0.8736, 0.1282], ["Si", 0.0018, 0.9994, 0.0874], ["Si", 0.2464, 0.2499, 0.086], ["Si", 0.001, 0.4969, 0.086], ["Si", 0.2564, 0.7413, 0.0845], ["Si", 0.4955, 0.0023, 0.0847], ["Si", 0.7515, 0.2489, 0.0855], ["Si", 0.5009, 0.4963, 0.0851], ["Si", 0.7468, 0.7507, 0.0884], ["Ge", 0.1242, 0.3732, 0.0406], ["Si", 0.3628, 0.123, 0.0426], ["Ge", 0.112, 0.8567, 0.0456], ["Si", 0.3778, 0.6092, 0.0401], ["Ge", 0.6367, 0.3801, 0.0392], ["Si", 0.8859, 0.1317, 0.0453], ["Ge", 0.6178, 0.8668, 0.0443], ["Si", 0.8655, 0.6194, 0.0486], ["Si", 0.022, 0.2257, 0.9968], ["Ge", 0.2222, 0.9957, 0.0017], ["Si", 0.9592, 0.7555, 0.0042], ["Ge", 0.2521, 0.4852, 0.9921], ["Si", 0.4294, 0.2395, 0.986], ["Ge", 0.7771, 0.9811, 0.0083], ["Si", 0.5247, 0.7148, 0.999], ["Ge", 0.7618, 0.5113, 0.9953], ["O", 0.8153, 0.1921, 0.7782], ["La", 0.6362, 0.802, 0.6943], ["O", 0.24, 0.9349, 0.9508], ["N", 0.3327, 0.3478, 0.9675], ["O", 0.8877, 0.7133, 0.6963], ["La", 0.0255, 0.5784, 0.7415], ["O", 0.6358, 0.1461, 0.5862], ["La", 0.648, 0.5217, 0.9036], ["N", 0.8706, 0.8694, 0.4468], ["O", 0.1888, 0.8492, 0.5705], ["La", 0.4508, 0.2211, 0.6117], ["O", 0.5135, 0.1486, 0.8049], ["O", 0.6305, 0.699, 0.8719], ["N", 0.9991, 0.4671, 0.4855], ["La", 0.7839, 0.0193, 0.8284], ["La", 0.3226, 0.3739, 0.5204], ["La", 0.3095, 0.0772, 0.8944], ["N", 0.9831, 0.9438, 0.8042], ["O", 0.4444, 0.9004, 0.6829], ["La", 0.8789, 0.5227, 0.5505], ["O", 0.6298, 0.3736, 0.8441], ["N", 0.7464, 0.2475, 0.6778], ["La", 0.8573, 0.3733, 0.8226], ["La", 0.3636, 0.3746, 0.7171], ["O", 0.6529, 0.5781, 0.554], ["O", 0.3723, 0.3688, 0.4402], ["Al", 0.4909, 0.2937, 0.8302], ["La", 0.0229, 0.7993, 0.6176], ["La", 0.3135, 0.753, 0.7166], ["O", 0.1188, 0.7717, 0.7483], ["La", 0.175, 0.6821, 0.5281], ["O", 0.5692, 0.2915, 0.9954], ["La", 0.8321, 0.1419, 0.6138], ["O", 0.2552, 0.2914, 0.6646], ["Al", 0.6543, 0.3873, 0.6824], ["O", 0.5923, 0.3742, 0.7342], ["O", 0.978, 0.2796, 0.9517], ["O", 0.6287, 0.1236, 0.4348], ["O", 0.4805, 0.9855, 0.4677], ["O", 0.5249, 0.5056, 0.4754], ["O", 0.6142, 0.0105, 0.8815], ["O", 0.0834, 0.0944, 0.8905], ["O", 0.8593, 0.9251, 0.6164], ["O", 0.4128, 0.3942, 0.7968], ["O", 0.144, 0.6326, 0.4473], ["O", 0.4514, 0.1381, 0.9498], ["La", 0.6731, 0.8553, 0.9253], ["La", 0.0222, 0.9013, 0.9231], ["Al", 0.3548, 0.4049, 0.9134], ["O", 0.1131, 0.7423, 0.8882], ["La", 0.0679, 0.1455, 0.8042], ["O", 0.9404, 0.7726, 0.5336], ["La", 0.033, 0.5268, 0.9161], ["O", 0.7151, 0.0457, 0.9617], ["Al", 0.5393, 0.611, 0.5165], ["O", 0.8364, 0.1879, 0.8798], ["O", 0.581, 0.7681, 0.622], ["O", 0.3939, 0.5996, 0.5418], ["O", 0.3584, 0.9256, 0.7768], ["O", 0.3488, 0.3925, 0.589], ["O", 0.0543, 0.6191, 0.814], ["O", 0.1383, 0.8876, 0.6706], ["La", 0.9442, 0.276, 0.7093], ["La", 0.1677, 0.816, 0.8175], ["O", 0.0307, 0.3375, 0.8659], ["O", 0.4235, 0.201, 0.5352], ["La", 0.5882, 0.5302, 0.7797], ["O", 0.1607, 0.2458, 0.5498], ["O", 0.0299, 0.3659, 0.7733], ["O", 0.7782, 0.2482, 0.4771], ["O", 0.8452, 0.8693, 0.8846], ["Al", 0.8506, 0.5875, 0.6626], ["O", 0.475, 0.7839, 0.9581], ["La", 0.9623, 0.91, 0.7277], ["O", 0.7435, 0.9672, 0.7175], ["La", 0.4981, 0.8211, 0.8191], ["O", 0.0154, 0.0107, 0.4822], ["O", 0.2392, 0.5357, 0.7413], ["O", 0.7837, 0.9769, 0.5285], ["La", 0.3807, 0.8594, 0.6149], ["N", 0.3025, 0.7971, 0.477], ["O", 0.0643, 0.1032, 0.7326], ["Al", 0.374, 0.0867, 0.7818], ["O", 0.2286, 0.4851, 0.8926], ["O", 0.3072, 0.0662, 0.6097], ["O", 0.9633, 0.4746, 0.6751], ["O", 0.0225, 0.6897, 0.9649], ["O", 0.0202, 0.1923, 0.6474], ["La", 0.1196, 0.3627, 0.6122], ["O", 0.6404, 0.6322, 0.9798], ["La", 0.8518, 0.7127, 0.8325], ["La", 0.2219, 0.4821, 0.8179], ["O", 0.5108, 0.3839, 0.6568], ["O", 0.3447, 0.6651, 0.65], ["O", 0.9129, 0.3176, 0.5661], ["O", 0.4165, 0.2881, 0.88], ["La", 0.2566, 0.0506, 0.5369], ["O", 0.7965, 0.5486, 0.7856], ["O", 0.4511, 0.5311, 0.9163], ["O", 0.106, 0.1075, 0.9855], ["La", 0.6163, 0.1089, 0.5178], ["O", 0.2142, 0.2149, 0.4692], ["O", 0.7011, 0.5391, 0.6737], ["O", 0.5145, 0.7007, 0.7466], ["O", 0.7026, 0.8429, 0.8023], ["N", 0.8689, 0.8642, 0.9824], ["O", 0.442, 0.9332, 0.5454], ["La", 0.4848, 0.5574, 0.6128], ["O", 0.2655, 0.1261, 0.82], ["O", 0.5751, 0.7595, 0.5023], ["O", 0.8521, 0.5384, 0.8788], ["O", 0.8558, 0.6484, 0.6116], ["O", 0.3388, 0.6648, 0.8296], ["O", 0.0819, 0.5547, 0.5769], ["Al", 0.447, 0.8522, 0.4973], ["La", 0.6475, 0.1459, 0.7345], ["La", 0.2148, 0.0861, 0.6797], ["O", 0.3477, 0.8886, 0.8695], ["La", 0.7231, 0.8008, 0.5726], ["O", 0.3681, 0.1612, 0.7331], ["La", 0.3206, 0.708, 0.9089], ["Al", 0.9854, 0.2189, 0.8994], ["La", 0.645, 0.1829, 0.9175], ["La", 0.995, 0.2547, 0.5011], ["Al", 0.902, 0.9, 0.5035]]}, "structure_after_r2scan": {"lattice_angstrom": [[10.99, 0.0, 0.0], [0.0, 10.99, 0.0], [0.0, 0.0, 32.161]], "sites_fractional": [["Si", 0.9794, 0.9799, 0.4309], ["Si", 0.2636, 0.2659, 0.4234], ["Si", 0.0306, 0.528, 0.4372], ["Si", 0.2437, 0.7415, 0.4306], ["Si", 0.5157, 0.0287, 0.4195], ["Si", 0.7329, 0.2285, 0.4271], ["Si", 0.4749, 0.475, 0.4272], ["Si", 0.7832, 0.7839, 0.4146], ["Ge", 0.1185, 0.3827, 0.3868], ["Si", 0.3733, 0.1321, 0.3806], ["Ge", 0.1257, 0.8746, 0.3882], ["Si", 0.3758, 0.627, 0.387], ["Ge", 0.6257, 0.3752, 0.3866], ["Si", 0.8832, 0.1286, 0.3872], ["Ge", 0.6155, 0.8721, 0.3828], ["Si", 0.8879, 0.6206, 0.3879], ["Si", 0.0008, 0.2524, 0.3424], ["Ge", 0.248, 0.9991, 0.3414], ["Si", 0.0012, 0.7523, 0.3425], ["Ge", 0.2513, 0.5028, 0.3419], ["Si", 0.5027, 0.2536, 0.3403], ["Ge", 0.756, 0.0038, 0.3419], ["Si", 0.4953, 0.7438, 0.341], ["Ge", 0.7542, 0.5033, 0.3431], ["Si", 0.1236, 0.1264, 0.299], ["Si", 0.3764, 0.3736, 0.299], ["Si", 0.1236, 0.6264, 0.299], ["Si", 0.3764, 0.8736, 0.299], ["Si", 0.6236, 0.1264, 0.299], ["Si", 0.8764, 0.3736, 0.299], ["Si", 0.6236, 0.6264, 0.299], ["Si", 0.8764, 0.8736, 0.299], ["Si", 0.9986, 0.0014, 0.2572], ["Si", 0.2514, 0.2486, 0.2572], ["Si", 0.9986, 0.5014, 0.2572], ["Si", 0.2514, 0.7486, 0.2572], ["Si", 0.4986, 0.0014, 0.2572], ["Si", 0.7514, 0.2486, 0.2572], ["Si", 0.4986, 0.5014, 0.2572], ["Si", 0.7514, 0.7486, 0.2572], ["Ge", 0.1236, 0.3736, 0.2145], ["Si", 0.3764, 0.1264, 0.2145], ["Ge", 0.1236, 0.8736, 0.2145], ["Si", 0.3764, 0.6264, 0.2145], ["Ge", 0.6236, 0.3736, 0.2145], ["Si", 0.8764, 0.1264, 0.2145], ["Ge", 0.6236, 0.8736, 0.2145], ["Si", 0.8764, 0.6264, 0.2145], ["Si", 0.9986, 0.2486, 0.1709], ["Ge", 0.2514, 0.0014, 0.1709], ["Si", 0.9986, 0.7486, 0.1709], ["Ge", 0.2514, 0.5014, 0.1709], ["Si", 0.4986, 0.2486, 0.1709], ["Ge", 0.7514, 0.0014, 0.1709], ["Si", 0.4986, 0.7486, 0.1709], ["Ge", 0.7514, 0.5014, 0.1709], ["Si", 0.1236, 0.1264, 0.1282], ["Si", 0.3764, 0.3736, 0.1282], ["Si", 0.1236, 0.6264, 0.1282], ["Si", 0.3764, 0.8736, 0.1282], ["Si", 0.6236, 0.1264, 0.1282], ["Si", 0.8764, 0.3736, 0.1282], ["Si", 0.6236, 0.6264, 0.1282], ["Si", 0.8764, 0.8736, 0.1282], ["Si", 0.0039, 0.9991, 0.0874], ["Si", 0.2469, 0.2498, 0.0854], ["Si", 0.9956, 0.5022, 0.0867], ["Si", 0.2548, 0.7463, 0.0857], ["Si", 0.4959, 0.0035, 0.084], ["Si", 0.7504, 0.2494, 0.0855], ["Si", 0.5015, 0.4957, 0.085], ["Si", 0.7493, 0.7496, 0.0879], ["Ge", 0.1064, 0.3682, 0.042], ["Si", 0.367, 0.1289, 0.0407], ["Ge", 0.1213, 0.8648, 0.0447], ["Si", 0.3835, 0.625, 0.0416], ["Ge", 0.6439, 0.3891, 0.0399], ["Si", 0.8804, 0.1257, 0.0459], ["Ge", 0.6224, 0.8692, 0.0438], ["Si", 0.8723, 0.6278, 0.0462], ["Si", 0.0082, 0.2214, 0.9968], ["Ge", 0.2238, 0.006, 0.9992], ["Si", 0.9818, 0.7557, 0.0028], ["Ge", 0.2728, 0.4643, 0.0086], ["Si", 0.436, 0.2497, 0.9851], ["Ge", 0.7867, 0.9705, 0.0059], ["Si", 0.5288, 0.7244, 0.9983], ["Ge", 0.762, 0.5203, 0.993], ["O", 0.7952, 0.2173, 0.7746], ["La", 0.6195, 0.8196, 0.6912], ["O", 0.2391, 0.9539, 0.9473], ["N", 0.3349, 0.3622, 0.9695], ["O", 0.8736, 0.7347, 0.6944], ["La", 0.0066, 0.5959, 0.7433], ["O", 0.6219, 0.1577, 0.5838], ["La", 0.6308, 0.5493, 0.9003], ["N", 0.8668, 0.8754, 0.4439], ["O", 0.1734, 0.8647, 0.5681], ["La", 0.4377, 0.2387, 0.6092], ["O", 0.4945, 0.1694, 0.8048], ["O", 0.6131, 0.7246, 0.8657], ["N", 0.9906, 0.4736, 0.4835], ["La", 0.7576, 0.0583, 0.826], ["La", 0.3072, 0.388, 0.5181], ["La", 0.3163, 0.1006, 0.8914], ["N", 0.9619, 0.9649, 0.8037], ["O", 0.4303, 0.9186, 0.6815], ["La", 0.8667, 0.5362, 0.549], ["O", 0.6183, 0.3941, 0.8435], ["N", 0.7282, 0.2666, 0.6743], ["La", 0.8482, 0.4017, 0.8224], ["La", 0.3463, 0.3946, 0.716], ["O", 0.6402, 0.5908, 0.5521], ["O", 0.3674, 0.371, 0.4378], ["Al", 0.4789, 0.3164, 0.83], ["La", 0.0098, 0.8128, 0.6171], ["La", 0.2917, 0.77, 0.7137], ["O", 0.0965, 0.7894, 0.7481], ["La", 0.1607, 0.6971, 0.5266], ["O", 0.5733, 0.3045, 0.9952], ["La", 0.8158, 0.1554, 0.6134], ["O", 0.2415, 0.3092, 0.6633], ["Al", 0.6376, 0.4063, 0.6792], ["O", 0.5738, 0.3877, 0.7302], ["O", 0.9538, 0.2741, 0.9532], ["O", 0.6249, 0.1241, 0.4322], ["O", 0.4684, 0.9937, 0.4653], ["O", 0.519, 0.5096, 0.4737], ["O", 0.6126, 0.0716, 0.8823], ["O", 0.0862, 0.1292, 0.8897], ["O", 0.8484, 0.9387, 0.6122], ["O", 0.4043, 0.4172, 0.7953], ["O", 0.1395, 0.6341, 0.445], ["O", 0.4606, 0.1607, 0.9462], ["La", 0.6322, 0.8938, 0.9166], ["La", 0.9997, 0.9462, 0.9194], ["Al", 0.344, 0.4339, 0.915], ["O", 0.0977, 0.7903, 0.8878], ["La", 0.0511, 0.1651, 0.8035], ["O", 0.9253, 0.7775, 0.5306], ["La", 0.018, 0.5806, 0.9048], ["O", 0.7321, 0.0479, 0.96], ["Al", 0.5294, 0.6199, 0.5134], ["O", 0.8431, 0.2142, 0.8762], ["O", 0.565, 0.7842, 0.6197], ["O", 0.3826, 0.6104, 0.5378], ["O", 0.3394, 0.9443, 0.7744], ["O", 0.3308, 0.4082, 0.5863], ["O", 0.0402, 0.6374, 0.8191], ["O", 0.1277, 0.9026, 0.6694], ["La", 0.9253, 0.2945, 0.7085], ["La", 0.1457, 0.8401, 0.8153], ["O", 0.0238, 0.3782, 0.8684], ["O", 0.4126, 0.2164, 0.5325], ["La", 0.5821, 0.5438, 0.7743], ["O", 0.1478, 0.2563, 0.547], ["O", 0.0131, 0.3836, 0.7733], ["O", 0.7671, 0.2542, 0.4751], ["O", 0.8188, 0.8972, 0.8831], ["Al", 0.836, 0.6059, 0.6628], ["O", 0.47, 0.7982, 0.9602], ["La", 0.9424, 0.9309, 0.7265], ["O", 0.7292, 0.9902, 0.7095], ["La", 0.4794, 0.8311, 0.8129], ["O", 0.0082, 0.0156, 0.4812], ["O", 0.2233, 0.5553, 0.7423], ["O", 0.7686, 0.9835, 0.5241], ["La", 0.3657, 0.879, 0.6134], ["N", 0.2914, 0.8055, 0.4746], ["O", 0.0492, 0.1226, 0.7322], ["Al", 0.3584, 0.1053, 0.7804], ["O", 0.2168, 0.5189, 0.8988], ["O", 0.2937, 0.0842, 0.6076], ["O", 0.9473, 0.4942, 0.6767], ["O", 0.0603, 0.6802, 0.9688], ["O", 0.004, 0.2077, 0.6469], ["La", 0.106, 0.3724, 0.6094], ["O", 0.6377, 0.6385, 0.9789], ["La", 0.8248, 0.7488, 0.8293], ["La", 0.2174, 0.5046, 0.8198], ["O", 0.4958, 0.4059, 0.6531], ["O", 0.3243, 0.6851, 0.6471], ["O", 0.9006, 0.3293, 0.564], ["O", 0.3891, 0.3236, 0.8773], ["La", 0.2464, 0.0634, 0.5336], ["O", 0.7892, 0.5738, 0.7821], ["O", 0.4384, 0.5597, 0.9208], ["O", 0.1021, 0.1135, 0.9844], ["La", 0.6023, 0.1177, 0.516], ["O", 0.2061, 0.2174, 0.4666], ["O", 0.6866, 0.5588, 0.6749], ["O", 0.4957, 0.7129, 0.7438], ["O", 0.6814, 0.8806, 0.7975], ["N", 0.8893, 0.8626, 0.9808], ["O", 0.4325, 0.9423, 0.5427], ["La", 0.464, 0.5753, 0.6095], ["O", 0.2481, 0.1343, 0.8188], ["O", 0.5644, 0.7668, 0.4973], ["O", 0.8283, 0.5683, 0.8745], ["O", 0.8426, 0.6607, 0.611], ["O", 0.3153, 0.6904, 0.8322], ["O", 0.0697, 0.5656, 0.5738], ["Al", 0.4364, 0.8599, 0.4949], ["La", 0.6273, 0.1629, 0.7301], ["La", 0.1992, 0.1047, 0.6786], ["O", 0.3849, 0.9113, 0.8743], ["La", 0.7099, 0.8128, 0.5707], ["O", 0.3537, 0.1808, 0.7319], ["La", 0.308, 0.7425, 0.9106], ["Al", 0.9871, 0.2513, 0.8987], ["La", 0.6758, 0.2148, 0.9256], ["La", 0.9814, 0.2628, 0.5002], ["Al", 0.8899, 0.9071, 0.501]]}, "definitions": "The barrier for holes is the channel's valence edge less the insulator's, and that for electrons is the insulator's conduction edge less the channel's. By our own rule, the glass's valence edge passes over one filled level for every 20 anions, which in oxides usually puts it 0.2 to 0.7 eV under the highest, and with nitrogen can put it further. Its conduction edge passes over up to as many empty levels that are spread over fewer than ten atoms.", "run_times": ["r²SCAN and HSE06 on the channel's crystal in our DFT code (8 atoms): 120 s on 16 vCPUs (Intel Xeon).", "melt, quench and vibrations of the glass with PET-MAD, 6 runs (97 atoms): 1,445 to 1,793 s each on 4 vCPUs (AMD EPYC).", "r²SCAN relaxation of the glass in our DFT code, 6 runs (97 atoms): 278 to 640 s each on 16 vCPUs (AMD EPYC, Intel Xeon).", "levels of the glass in our DFT code, once with HSE06 and twice with dielectric-dependent PBE0, 6 runs (97 atoms): 256 to 972 s each on 16 vCPUs (AMD EPYC, Intel Xeon).", "melt and quench of the insulator on the channel with PET-MAD, 10 runs (213 atoms): 917 to 1,190 s each on 16 vCPUs (AMD EPYC, Intel Xeon).", "r²SCAN relaxation of the stack in our DFT code, 10 runs (213 atoms): 337 to 644 s each on 16 vCPUs (Intel Xeon)."]}